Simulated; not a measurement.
{"formula": "Fe2WO6", "space_group": "Pbcn", "property": "altermagnetism and spin splitting", "method": {"name": "r²SCAN+U (U = 2.5 eV on Fe and 3 eV on W)", "program": "dft", "known_error": "Its classing of a given order agreed with a second analysis for all 137 antiferromagnets in our tests, and r²SCAN overstated the largest splitting by 40% in the one metal that we set against photoemission (Yang et al., arXiv:2405.12575)."}, "notes": ["A mean splitting is over a k-mesh with points where symmetry allows no splitting, which in our tests made it typically 5% too low, and can hide most of a small one.", "The search can miss an order that alternates from cell to cell, which would be no altermagnet. In our tests on 166 altermagnets that such a search had put below all other sorts of order, a missed one cut that lead by over 25% in a quarter of them, and lay below the altermagnet in two.", "The remaining notes are on the crystal's structure and ground state.", "In our tests on oxides, the gap in r²SCAN with a U missed measured ones by 0.5 eV on average, and was about as often too wide as too narrow.", "r²SCAN+U can choose the wrong magnetic order, or give one to a crystal that really has none."], "structure": {"cell": {"a": 4.576, "b": 16.739, "c": 4.977}, "sites": [["Fe", "4c", 0, 0.0554, 0.25], ["Fe", "4c", 0, 0.7247, 0.25], ["W", "4c", 0, 0.3858, 0.25], ["O", "8d", 0.2237, 0.2975, 0.0829], ["O", "8d", 0.2269, 0.3739, 0.5689], ["O", "8d", 0.2379, 0.0412, 0.5952]], "relaxed_in": "r²SCAN+U (U = 2.5 eV on Fe and 3 eV on W)", "starting_structure": "a measured one from the Crystallography Open Database"}, "values": {"is_altermagnet": true, "largest_spin_moment_within_a_sphere_μB": 3.96, "wave_type": "d", "mean_splitting_in_the_top_1_eV_of_filled_states_eV": 0.042, "mean_splitting_in_the_bottom_1_eV_of_empty_states_eV": 0.03, "largest_splitting_in_those_filled_states_eV": 0.227, "is_clearly_below_other_sorts_of_order": false, "best_other_order_less_best_altermagnet_meV_per_magnetic_atom": 0.1}, "ground_state": {"method": "r²SCAN+U", "program": "dft", "energy_above_hull_meV_per_atom": 10, "magnetic_order": "antiferromagnetic"}, "notes_on_the_results": {"notes": ["In the calculated order, spins are parallel out to 3.10 Å, and opposed in all of the Fe2–Fe2 pairs at 3.49 Å and in all of the Fe1–Fe2 pairs at 3.64 Å. An element's sites are numbered as they come in the structure. The real crystal's pattern can be another.", "It is an altermagnet, of d-wave type. No translation or inversion takes one spin's atoms to the other's, but a twofold screw rotation does. So the two spins' bands are split, with a sign that changes across two surfaces through Γ. Of the orders that were searched, the best that isn't an altermagnet lies within 0.5 meV per Fe of it, which is too close to rank.", "The splittings leave out spin–orbit coupling, and are between each band and the same band of the other spin at its k-point. The largest splitting found in the top 1 eV of the filled states is 0.23 eV, between −0.30 and −0.08 eV from the valence top, at a point near k = (0.29, 0.5, 0.2). Bands are paired in order of energy, which understates a splitting where they cross. Here k is in the reciprocal axes of the conventional cell."]}}